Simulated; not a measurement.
{"formula": "Mg2RuIrSn4", "space_group": "Amm2", "property": "orbital make-up of the electronic states", "method": {"name": "r²SCAN, with Löwdin's projections of the states", "program": "our DFT code", "known_error": "In our tests on 61 crystals, our DFT code and VASP agreed within 0.05 eV on a centre and 1 point on a share nine times in ten, but another choice of orbitals often changes a share by 10 to 60% of itself, and typically moves a centre by 0.1 eV, or by 0.3 for an early metal's d and 0.7 for a metal's p."}, "notes": ["Our DFT code projects the states on free atoms' orbitals, made orthogonal by Löwdin's method, and our own script averages over energy, so counts and shares are approximate.", "A shell's centre is the mean energy of the middle 80% of its filled states, over all its element's atoms, and its marks are the means around their 10% and 90% points. Its count includes its share of the bonds, so a formally empty shell has one too.", "Energies are from the Fermi level, and states are counted down to −12 eV, or −17 for Sn 5s and Sn 5p. A shell may have gaps between its marks, so its centre is a mean and needn't be a level. Weight in a distant band can pull a mark far out, and the centre too.", "Densities of states are of both spins, and are converged to about 5%, except beside narrow peaks and in dips. Those at the Fermi level are averaged over about 0.1 eV, so beside a steep edge they take in its tail.", "The rest of the states lies in shells that aren't named, such as most elements' outer s, or in no orbital, as between the atoms. Most metals' empty p shells aren't projected on, so their neighbours' counts and shares take in part of that weight.", "These states are calculated without spin–orbit coupling, which would split Ir 5d and Sn 5p."], "structure": {"cell": {"a": 8.154, "b": 4.051, "c": 9.87}, "sites": [["Mg", "2a", 0, 0, 0], ["Mg", "2b", 0.5, 0, 0.1322], ["Ru", "2a", 0, 0, 0.2835], ["Ir", "2b", 0.5, 0, 0.8472], ["Sn", "4c", 0.202, 0, 0.7073], ["Sn", "4c", 0.2946, 0, 0.4202]], "relaxed_in": "r²SCAN", "starting_structure": "a calculated one from the Open Quantum Materials Database"}, "values": {"filled_shells": {"Ru 4d": {"electrons_per_atom": 7.8, "centre_eV": -2.03, "lower_mark_eV": -4.1, "upper_mark_eV": -0.7}, "Ir 5d": {"electrons_per_atom": 8.3, "centre_eV": -2.8, "lower_mark_eV": -4.8, "upper_mark_eV": -1.4}, "Sn 5s": {"electrons_per_atom": 1.4, "centre_eV": -7.75, "lower_mark_eV": -10.4, "upper_mark_eV": -2.9}, "Sn 5p": {"electrons_per_atom": 2.9, "centre_eV": -3.57, "lower_mark_eV": -7.7, "upper_mark_eV": -0.8}}, "states_at_the_fermi_level_per_eV_per_atom": 0.33, "mean_states_per_eV_per_atom_in_ranges_from_the_fermi_level": {"−1.5 to 0 eV": 0.52, "−0.3 to 0 eV": 0.37, "0 to 0.3 eV": 0.31, "0 to 1.5 eV": 0.27}, "shares_at_the_fermi_level_percent": {"Sn 5p": 43, "Ru 4d": 25, "Ir 5d": 10, "Sn 5s": 5, "the rest": 16}, "states_at_the_fermi_level_per_eV_per_atom_of_its_element": {"Ru 4d": 0.67, "Ir 5d": 0.27, "Sn 5s": 0.036, "Sn 5p": 0.29}}, "ground_state": {"method": "r²SCAN", "program": "our DFT code", "energy_above_hull_meV_per_atom": 31, "magnetic_order": "none"}, "notes_on_the_results": {"notes": ["Within 1.5 eV of the Fermi level the density of states, per eV and atom and averaged over about 0.1 eV, is highest (0.83) at the lower end of that range. Within 1.5 eV of the Fermi level it is lowest (0.20) at +0.95 eV."]}, "run_times": {"this_property": ["Our DFT code, r²SCAN single point with density of states (8 atoms, 500 k-points, 2,592-point k-mesh for the density of states): 61 s on 16 vCPUs (AMD EPYC)."]}}